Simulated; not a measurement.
{"material": "amorphous Sb₅₂S₄₈", "family": "selector and phase-change alloys", "design": {"base": "Sb", "second": "S", "second_percent": 48, "third": null, "third_percent": 0, "fourth": null, "fourth_percent": 0}, "nominal_atomic_percent": {"S": 48.0, "Sb": 52.0}, "method": "One cell of this glass, which learned potentials quenched from the melt and DFT then relaxed. One cell's values scatter about the glass's. The melts were cooled under a load, which was chosen to bring six trial glasses near their measured densities. So fast a quench leaves more disorder than a real glass has, and the composition may really crystallise or unmix. VASP then calculated the cells in r²SCAN+rVV10 at one k-point, without spin. A cell counts as relaxed if no force is over 0.15 eV/Å. A learned potential proposes how the ions follow a strain or a field, and directions in which it slides are pinned. That can leave one cell's modulus a fifth too high. The moduli are Voigt's averages, an upper bound. Neighbours are counted within 0.4 Å of the sum of their covalent radii but not across four-membered rings, and their means are over the atoms. The mean bond length averages each kind of bond's median. The formation energy is from the elements' crystals and molecules, whose runs had their own cutoff and k-meshes, with no correction. The electrons' responses are plain r²SCAN's. The spectrum is of independent electrons on a finer mesh, with the empty bands raised by HSE06's shift. Tauc's line is fitted where α is 100,000 to 400,000 per cm. The index is at 1550 nm, from that spectrum alone. The index leaves out the defects' absorption, below the Tauc gap or under 0.25 eV in r²SCAN. A nearly gapless cell's index can be a fifth from the others'.", "check_against_measurements": {"summary": "Against measurements on chalcogenide films and glasses, this method's mean error, and its root-mean-square error in a change, were: density 3% low and 4% (32 cases, and 1 with no value); Young's modulus 14% low and 20% (32 cases); index 7% high and 11% (18 cases); dielectric constant κ 4% high and 24% (8 cases, and 2 with no value); Tauc gap 22% low and 29% (27 cases). Over amorphous materials of all sorts, they were 1% high and 2% for 50 bond lengths, and 1% high and 13% for 53 coordination numbers. Between like materials the Tauc gap did no better than predicting no change. There were too few cases to judge dielectric constant κ. No formation energy or thermal conductivity was compared.", "properties": {"density": {"bar": "met", "least_change_taken_as_resolved": "10%"}, "Young's modulus": {"bar": "missed, with an error in a change of 20%, against a bar of 13% and 44% for predicting no change", "least_change_taken_as_resolved": "22%"}, "refractive index": {"bar": "missed, with an error in a change of 11%, against a bar of 3.5% and 22% for predicting no change", "least_change_taken_as_resolved": "13%"}, "mean bond length": {"bar": "missed, with an error in a change of 2.7% among films, against a bar of 2% and 22% for predicting no change", "least_change_taken_as_resolved": "4%"}, "mean coordination number": {"bar": "missed, with an error in a change of 13% (15% among films), against a bar of 10% and 69% for predicting no change", "least_change_taken_as_resolved": "17%"}}, "failed": {"Tauc gap, between like materials": "an error in a change of 29%, against a bar of 9% and 24% for predicting no change"}}, "atoms_in_the_cell": {"S": 48, "Sb": 52}, "density_g_per_cm3": 4.661, "youngs_modulus_gpa": 24.353, "mean_coordination": 2.62, "mean_bond_length_angstrom": 2.602, "formation_energy_ev_per_atom": -0.126, "refractive_index": 3.939, "tauc_gap_ev": 0.707, "bulk_modulus_gpa": 20.013, "shear_modulus_gpa": 9.387, "hse06_gap_between_levels_at_gamma_ev": 0.977, "failures": ["It gave no response to a field. Its Born charges missed their sum rule by over 0.1 e an atom, as a stalled run's can, and it is left out."], "structure_from_the_learned_potential": {"cubic_cell_side_angstrom": 14.051, "positions_angstrom": {"S": [[1.635, 10.939, 2.239], [10.196, 2.867, 4.772], [1.141, 2.15, 1.905], [4.629, 9.495, 3.765], [6.397, 13.349, 0.236], [2.989, 7.691, 10.602], [13.489, 5.093, 13.712], [7.582, 9.711, 2.163], [1.799, 4.736, 11.089], [12.115, 0.927, 2.883], [9.121, 8.493, 7.435], [3.365, 12.337, 5.06], [6.875, 12.695, 3.904], [10.683, 11.916, 1.22], [1.621, 5.651, 2.865], [0.759, 10.449, 10.658], [4.993, 1.257, 11.368], [6.969, 10.672, 9.232], [8.23, 1.587, 11.911], [9.607, 8.41, 10.862], [11.888, 6.414, 3.11], [1.12, 1.766, 12.616], [2.444, 10.2, 7.592], [13.327, 7.089, 10.897], [5.967, 2.848, 0.52], [10.148, 4.929, 11.472], [12.479, 9.554, 8.262], [0.271, 7.655, 5.661], [7.448, 7.305, 13.724], [3.755, 5.965, 0.009], [9.955, 13.835, 9.278], [13.861, 3.483, 5.054], [12.08, 12.453, 12.148], [13.741, 0.4, 9.732], [1.958, 2.554, 7.94], [4.486, 3.349, 5.335], [2.827, 9.473, 13.575], [4.314, 12.738, 9.054], [3.032, 12.685, 12.572], [3.649, 6.701, 7.232], [4.062, 0.594, 2.742], [8.833, 1.13, 1.823], [8.696, 11.361, 12.239], [11.863, 2.075, 13.544], [13.54, 8.613, 0.375], [9.19, 11.622, 6.404], [11.943, 2.494, 7.863], [13.925, 5.325, 8.012]], "Sb": [[10.542, 2.852, 2.315], [4.508, 0.836, 13.845], [0.043, 12.649, 3.042], [6.183, 11.597, 12.575], [7.407, 0.968, 6.995], [11.661, 10.052, 4.365], [10.092, 2.278, 10.454], [4.564, 8.915, 7.917], [6.7, 11.856, 6.229], [7.91, 3.659, 13.216], [13.725, 0.74, 0.356], [0.578, 8.468, 9.104], [13.483, 3.349, 11.866], [12.132, 12.599, 9.693], [6.612, 2.298, 4.47], [5.673, 6.265, 3.386], [4.702, 12.061, 2.899], [11.073, 5.884, 13.581], [0.743, 10.7, 13.974], [2.937, 0.068, 10.608], [10.124, 13.453, 3.041], [2.098, 0.442, 4.139], [6.033, 4.757, 11.271], [11.901, 8.527, 12.424], [6.509, 13.072, 10.109], [9.407, 10.313, 9.147], [8.486, 3.326, 8.244], [1.931, 10.16, 5.202], [13.773, 4.103, 2.479], [8.339, 4.54, 5.022], [8.155, 5.314, 2.257], [12.061, 4.511, 6.483], [9.947, 13.228, 13.258], [5.924, 5.665, 7.331], [13.998, 1.149, 7.386], [1.392, 5.395, 6.071], [13.594, 11.737, 5.723], [6.295, 9.05, 5.532], [10.071, 13.908, 6.687], [3.61, 3.952, 12.627], [9.17, 8.853, 0.452], [3.742, 4.498, 2.033], [9.616, 7.693, 3.058], [11.633, 8.074, 6.525], [9.465, 6.534, 9.257], [3.795, 1.419, 6.717], [3.189, 10.154, 11.222], [5.677, 8.335, 1.355], [5.66, 3.247, 8.901], [13.608, 8.182, 3.204], [1.444, 6.892, 12.416], [6.677, 7.116, 9.774]]}}, "structure_relaxed_by_dft": {"cubic_cell_side_angstrom": 14.101, "positions_angstrom": {"S": [[1.649, 11.099, 2.074], [10.457, 2.967, 4.903], [1.087, 2.201, 1.825], [4.699, 9.514, 3.869], [6.331, 13.555, 0.235], [2.977, 7.574, 10.568], [13.43, 5.16, 13.757], [7.396, 9.892, 2.05], [1.675, 4.545, 11.074], [12.134, 0.962, 2.943], [9.2, 8.654, 7.338], [3.247, 12.33, 4.901], [6.856, 12.783, 3.978], [10.342, 12.123, 1.399], [1.608, 5.751, 2.601], [0.816, 10.398, 10.522], [4.704, 1.191, 11.251], [7.02, 10.596, 9.429], [7.974, 1.753, 11.754], [9.696, 8.519, 10.991], [11.876, 6.6, 2.921], [0.943, 1.655, 12.628], [2.74, 10.079, 7.375], [13.336, 6.919, 10.479], [5.835, 2.967, 0.329], [10.228, 4.943, 11.574], [12.598, 9.657, 8.242], [0.471, 7.682, 5.721], [7.462, 7.384, 13.792], [3.651, 5.951, 13.87], [9.767, 13.91, 9.527], [0.393, 3.406, 5.117], [11.911, 12.596, 12.395], [13.518, 0.304, 9.803], [2.067, 1.758, 8.18], [4.431, 3.334, 5.466], [2.414, 9.22, 13.651], [4.226, 12.476, 9.177], [3.156, 12.607, 12.826], [3.924, 6.5, 7.655], [3.939, 0.553, 2.639], [8.784, 1.391, 1.975], [8.55, 11.423, 12.471], [11.805, 2.154, 13.746], [12.83, 9.287, 0.652], [9.135, 11.926, 6.548], [12.489, 2.963, 8.235], [0.889, 5.197, 7.91]], "Sb": [[10.659, 2.955, 2.405], [4.302, 0.797, 13.837], [14.026, 12.605, 3.002], [6.015, 11.645, 12.809], [6.745, 0.977, 7.365], [11.71, 10.232, 4.447], [10.167, 2.076, 10.666], [4.826, 8.852, 7.92], [6.633, 11.933, 6.278], [7.804, 3.823, 13.141], [13.618, 0.747, 0.395], [0.667, 8.442, 8.881], [13.431, 3.353, 11.95], [11.923, 12.582, 9.935], [6.596, 2.277, 4.755], [5.585, 6.321, 3.301], [4.726, 12.132, 2.871], [11.189, 6.266, 13.486], [0.559, 10.808, 13.997], [2.769, 13.836, 10.657], [9.997, 13.723, 3.205], [1.962, 0.35, 4.057], [6.002, 5.482, 11.541], [12.012, 8.586, 11.849], [6.387, 12.998, 10.257], [9.447, 10.322, 9.168], [9.159, 3.41, 8.337], [1.985, 9.913, 5.025], [13.921, 4.075, 2.745], [8.531, 4.491, 5.246], [8.179, 5.328, 2.49], [12.945, 4.726, 6.593], [9.696, 13.357, 13.428], [6.18, 5.549, 7.04], [13.772, 0.988, 7.444], [2.074, 5.784, 5.835], [13.838, 11.654, 5.738], [6.527, 9.019, 5.461], [9.876, 0.148, 6.991], [3.677, 3.808, 12.532], [9.159, 8.988, 0.555], [3.705, 4.487, 1.805], [9.632, 7.741, 3.156], [11.578, 8.209, 6.535], [10.085, 6.013, 9.279], [3.788, 1.148, 6.563], [3.11, 9.916, 11.367], [5.644, 8.349, 1.213], [6.417, 3.487, 9.081], [13.516, 8.454, 2.943], [1.305, 6.704, 12.272], [7.353, 6.907, 9.369]]}}, "run_times": ["melt and quench on a learned NEP in LAMMPS, and an anneal on PET-MAD-S 1.6, 6 runs (100 atoms): 863 to 1,186 s each on 4 vCPUs (AMD EPYC).", "r²SCAN+rVV10 relaxation in VASP, 6 runs (100 atoms): 772 to 1,728 s each on 16 vCPUs (AMD EPYC, Intel Xeon).", "r²SCAN response to a field in VASP, 3 runs (100 atoms): 3,052 to 7,864 s each on 16 vCPUs (AMD EPYC).", "r²SCAN+rVV10 elastic constants in VASP, 5 runs (100 atoms): 814 to 1,190 s each on 16 vCPUs (AMD EPYC, Intel Xeon).", "HSE06 levels in VASP, 4 runs (100 atoms): 195 to 302 s each on 16 vCPUs (AMD EPYC).", "r²SCAN optical spectrum in VASP, 4 runs (100 atoms): 480 to 749 s each on 16 vCPUs (AMD EPYC, Intel Xeon).", "r²SCAN response to a field in VASP, with no result: 5,568 s on 16 vCPUs (AMD EPYC).", "r²SCAN+rVV10 elastic constants in VASP, with no result: 1,387 s on 16 vCPUs (AMD EPYC).", "r²SCAN+rVV10 force constants in VASP (100 atoms): 406 s on 16 vCPUs (Intel Xeon)."]}